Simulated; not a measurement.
{"material": "amorphous Mg₀.₉Ta₀.₁O₀.₇N₀.₃ on InGaAs₂", "family": "amorphous insulators on silicon, germanium and other cubic channels", "design": {"channel": "InGaAs2", "host": "Mg", "guest": "Ta", "share": 0.1, "nitrogen": 0.3}, "what": "one cell of amorphous Mg₀.₉Ta₀.₁O₀.₇N₀.₃", "formula": "Mg63Ta7N21O49", "method": "Quenched from the melt with the learned potential PET-MAD, which also gave the vibrations, and relaxed with its cell in r²SCAN (our DFT code). The gap with vibrations is from one snapshot, so its difference from the gap at rest is noisy. A gap is at Γ. It passes over one filled level for every 20 anions, and up to as many empty ones that are spread over fewer than ten atoms. The optical permittivity is from r²SCAN in VASP.", "check_against_measurements": {"summary": "This method failed its check, against internal photoemission from one group on 12 channels and photoemission from seven groups on silicon. Between channels, a change in the insulator's conduction edge over the channel's valence edge was 0.68 eV off (root mean square), where 0.5 was allowed and predicting no change gives 0.70. A change of insulator was 0.69 eV off for electrons, against 0.64, and 0.87 for holes, against 0.92. Without silica, both were about twice as far off as predicting no change. Against internal photoemission, the conduction edges of insulators other than silica lay 0.5 eV too low on silicon, on average, and 0.5 eV too high on germanium. Barriers for holes were 0.7 eV too high on average, and Al₂O₃'s and HfO₂'s on silicon 0.9 to 2.3 eV too high. Nine of the alloy channels weren't compared, SiGe among them. The channel's gap, which the barrier for electrons subtracts, is unchecked, as are the density, the permittivity and the bonds.", "properties": {}}, "caveats": ["By our own rule, a cell is partly crystallised if its cations' strongest Bragg peak is over half a perfect crystal's. Glassy ones have 0.15 to 0.4 of it, and some lie between.", "The hybrid's gaps of these glasses can miss those of real films by about 2 eV either way. Silica's is 9.9 eV against a measured 8.9 (Afanas'ev and Stesmans, 2000)."], "quench_ps": 14.4, "partly_crystallised": false, "density_g_cm3": 3.899, "optical_permittivity_zz": 3.685, "gap_ev": {"r2scan": 2.846, "hse06": 3.573, "dielectric_dependent_pbe0": 4.465, "dielectric_dependent_pbe0_with_vibrations": 4.484}, "cations": {"Mg": {"anions_around": 4.667, "median_bond_angstrom": 2.08}, "Ta": {"anions_around": 4.714, "median_bond_angstrom": 1.959}}, "largest_force_left_ev_angstrom": 0.02, "structure_from_learned_potential": {"lattice_angstrom": [[11.834, 0.0, 0.0], [0.0, 11.834, 0.0], [0.0, 0.0, 11.834]], "sites_fractional": [["Mg", 0.7697, 0.2742, 0.5756], ["O", 0.8886, 0.2363, 0.8745], ["O", 0.0177, 0.3564, 0.3976], ["Mg", 0.6133, 0.2892, 0.9178], ["O", 0.2617, 0.9592, 0.1553], ["Mg", 0.8358, 0.665, 0.8638], ["Mg", 0.6967, 0.7265, 0.0648], ["O", 0.6002, 0.7264, 0.1936], ["O", 0.4379, 0.4604, 0.5263], ["Mg", 0.4348, 0.736, 0.2382], ["O", 0.255, 0.5304, 0.3946], ["O", 0.6668, 0.6724, 0.9103], ["O", 0.0365, 0.1361, 0.5321], ["Mg", 0.0586, 0.3123, 0.5578], ["O", 0.1007, 0.4861, 0.5829], ["N", 0.0387, 0.4302, 0.9187], ["Mg", 0.4033, 0.1155, 0.7691], ["Mg", 0.8858, 0.4374, 0.0146], ["Mg", 0.3773, 0.1763, 0.2712], ["Mg", 0.1909, 0.5827, 0.2366], ["O", 0.3628, 0.8932, 0.5272], ["O", 0.9748, 0.7285, 0.9348], ["Mg", 0.7743, 0.2392, 0.0864], ["Mg", 0.1035, 0.7938, 0.8223], ["O", 0.0414, 0.8415, 0.1483], ["O", 0.0528, 0.8211, 0.6654], ["O", 0.0192, 0.622, 0.2601], ["O", 0.8223, 0.8372, 0.0928], ["Mg", 0.9453, 0.6985, 0.1164], ["Mg", 0.9965, 0.4492, 0.2539], ["N", 0.1247, 0.9044, 0.4404], ["Ta", 0.5867, 0.0793, 0.6206], ["Mg", 0.4764, 0.2901, 0.4512], ["Mg", 0.1891, 0.3987, 0.8363], ["Mg", 0.4161, 0.415, 0.8616], ["Mg", 0.088, 0.1084, 0.6892], ["N", 0.3881, 0.5886, 0.8868], ["N", 0.3586, 0.0444, 0.9419], ["N", 0.4691, 0.6831, 0.4066], ["Mg", 0.8783, 0.6619, 0.3602], ["Ta", 0.7421, 0.979, 0.0084], ["N", 0.5883, 0.441, 0.8013], ["Mg", 0.9449, 0.4855, 0.4991], ["O", 0.3774, 0.7712, 0.0786], ["O", 0.9454, 0.0533, 0.7457], ["Mg", 0.6602, 0.8165, 0.7912], ["Mg", 0.5229, 0.6194, 0.5607], ["Mg", 0.9977, 0.1604, 0.1391], ["N", 0.5355, 0.9858, 0.7423], ["N", 0.674, 0.3788, 0.0602], ["Ta", 0.1055, 0.059, 0.4041], ["O", 0.2823, 0.3673, 0.979], ["O", 0.0016, 0.0792, 0.2818], ["Mg", 0.516, 0.3661, 0.6571], ["Ta", 0.2681, 0.4749, 0.5727], ["Mg", 0.3622, 0.2142, 0.9841], ["Mg", 0.0773, 0.5941, 0.9328], ["N", 0.2516, 0.0672, 0.6832], ["O", 0.8119, 0.1698, 0.4498], ["O", 0.3714, 0.3408, 0.3218], ["Mg", 0.2036, 0.0398, 0.0317], ["N", 0.0941, 0.2775, 0.7359], ["Mg", 0.2061, 0.885, 0.6073], ["Mg", 0.254, 0.9695, 0.8296], ["Mg", 0.9695, 0.8852, 0.0011], ["Mg", 0.6867, 0.455, 0.4433], ["Mg", 0.8882, 0.8859, 0.7229], ["Mg", 0.3413, 0.0639, 0.5298], ["O", 0.6274, 0.3236, 0.5231], ["O", 0.1345, 0.6326, 0.7892], ["N", 0.259, 0.0976, 0.3739], ["Mg", 0.429, 0.8572, 0.6841], ["Mg", 0.3295, 0.3829, 0.152], ["Mg", 0.0748, 0.6434, 0.6358], ["Mg", 0.5377, 0.0419, 0.9202], ["Mg", 0.8791, 0.0754, 0.5796], ["O", 0.5312, 0.1761, 0.3329], ["Mg", 0.5394, 0.6132, 0.8155], ["Mg", 0.7407, 0.4699, 0.1985], ["N", 0.6137, 0.9988, 0.4821], ["O", 0.9428, 0.6551, 0.5214], ["O", 0.228, 0.3195, 0.5166], ["Mg", 0.1121, 0.3436, 0.0531], ["N", 0.6897, 0.1332, 0.9616], ["N", 0.1827, 0.6402, 0.0567], ["N", 0.5901, 0.9238, 0.038], ["O", 0.7268, 0.2394, 0.2548], ["O", 0.8526, 0.9179, 0.5602], ["O", 0.1074, 0.9474, 0.9147], ["Mg", 0.6812, 0.5037, 0.9455], ["N", 0.4564, 0.1833, 0.6026], ["O", 0.9096, 0.0444, 0.0527], ["Mg", 0.6095, 0.8935, 0.2063], ["O", 0.1141, 0.1748, 0.0256], ["Mg", 0.2933, 0.6579, 0.7622], ["Mg", 0.9013, 0.9356, 0.2178], ["O", 0.426, 0.2465, 0.1289], ["Mg", 0.4265, 0.5039, 0.3496], ["Mg", 0.619, 0.6492, 0.3323], ["O", 0.3792, 0.5452, 0.1744], ["O", 0.2428, 0.752, 0.2862], ["Mg", 0.5713, 0.3092, 0.1968], ["O", 0.8201, 0.5841, 0.0928], ["O", 0.8289, 0.4945, 0.8557], ["O", 0.7988, 0.7407, 0.7236], ["O", 0.1654, 0.4129, 0.2005], ["Mg", 0.8864, 0.2673, 0.3229], ["Mg", 0.7698, 0.8871, 0.4195], ["N", 0.9294, 0.3216, 0.1484], ["Mg", 0.9803, 0.8286, 0.5112], ["O", 0.4636, 0.2442, 0.858], ["N", 0.8818, 0.3836, 0.6394], ["N", 0.7819, 0.9287, 0.8633], ["O", 0.2783, 0.8258, 0.7571], ["Mg", 0.2032, 0.366, 0.3587], ["O", 0.8317, 0.4908, 0.3559], ["N", 0.3134, 0.4134, 0.7157], ["O", 0.2677, 0.6435, 0.5948], ["Mg", 0.0748, 0.7891, 0.3045], ["Mg", 0.3008, 0.692, 0.4371], ["Ta", 0.6811, 0.114, 0.3578], ["O", 0.599, 0.4766, 0.3032], ["Mg", 0.4129, 0.935, 0.0791], ["O", 0.7288, 0.728, 0.4213], ["O", 0.6787, 0.5546, 0.5768], ["Mg", 0.0036, 0.1073, 0.9106], ["O", 0.4569, 0.9031, 0.2756], ["Ta", 0.9593, 0.3513, 0.7912], ["Mg", 0.2938, 0.9269, 0.3147], ["Mg", 0.7383, 0.4749, 0.7128], ["Mg", 0.7788, 0.6856, 0.5738], ["Mg", 0.4995, 0.8609, 0.4351], ["Mg", 0.7927, 0.1065, 0.8165], ["O", 0.7324, 0.142, 0.667], ["N", 0.735, 0.9911, 0.2739], ["O", 0.9187, 0.8271, 0.3482], ["Ta", 0.3387, 0.6236, 0.0354], ["Mg", 0.2662, 0.249, 0.66], ["O", 0.5284, 0.7265, 0.6961], ["Mg", 0.2031, 0.8065, 0.1212]]}, "structure_after_r2scan": {"lattice_angstrom": [[11.927, -0.004, -0.116], [-0.004, 11.662, -0.115], [-0.116, -0.115, 11.869]], "sites_fractional": [["Mg", 0.7693, 0.2753, 0.5788], ["O", 0.8929, 0.2367, 0.8728], ["O", 0.0231, 0.3526, 0.3958], ["Mg", 0.6134, 0.2899, 0.9154], ["O", 0.2639, 0.9593, 0.1528], ["Mg", 0.8333, 0.6685, 0.8656], ["Mg", 0.693, 0.7287, 0.067], ["O", 0.5979, 0.7285, 0.1944], ["O", 0.4386, 0.4614, 0.5267], ["Mg", 0.4336, 0.7355, 0.239], ["O", 0.256, 0.5299, 0.3945], ["O", 0.6676, 0.6748, 0.9106], ["O", 0.0355, 0.1347, 0.5331], ["Mg", 0.0634, 0.3111, 0.557], ["O", 0.1029, 0.4851, 0.5807], ["N", 0.039, 0.4331, 0.9208], ["Mg", 0.4049, 0.1139, 0.7655], ["Mg", 0.8897, 0.4362, 0.0151], ["Mg", 0.3774, 0.1692, 0.269], ["Mg", 0.193, 0.5814, 0.2375], ["O", 0.3617, 0.8927, 0.528], ["O", 0.9751, 0.732, 0.9296], ["Mg", 0.7662, 0.2411, 0.0896], ["Mg", 0.1068, 0.7928, 0.8218], ["O", 0.0421, 0.8392, 0.1486], ["O", 0.0533, 0.8178, 0.6663], ["O", 0.0199, 0.6173, 0.2597], ["O", 0.8231, 0.8375, 0.0905], ["Mg", 0.9398, 0.7, 0.121], ["Mg", 0.0045, 0.4428, 0.2512], ["N", 0.1227, 0.9035, 0.4423], ["Ta", 0.587, 0.081, 0.6207], ["Mg", 0.475, 0.2862, 0.4508], ["Mg", 0.1883, 0.4267, 0.8292], ["Mg", 0.4188, 0.4152, 0.8593], ["Mg", 0.087, 0.1104, 0.6902], ["N", 0.3905, 0.5904, 0.8896], ["N", 0.3589, 0.0447, 0.9416], ["N", 0.4698, 0.684, 0.407], ["Mg", 0.8794, 0.6553, 0.3583], ["Ta", 0.7425, 0.9782, 0.0051], ["N", 0.5902, 0.4406, 0.7996], ["Mg", 0.9472, 0.4819, 0.4996], ["O", 0.3756, 0.768, 0.0806], ["O", 0.9464, 0.0521, 0.7452], ["Mg", 0.6601, 0.8164, 0.7874], ["Mg", 0.5261, 0.6196, 0.5599], ["Mg", 0.9944, 0.1673, 0.1413], ["N", 0.5364, 0.9864, 0.7399], ["N", 0.6638, 0.3796, 0.0612], ["Ta", 0.104, 0.0592, 0.404], ["O", 0.2855, 0.3752, 0.9786], ["O", 0.004, 0.075, 0.2785], ["Mg", 0.5177, 0.3671, 0.6542], ["Ta", 0.2696, 0.4771, 0.5692], ["Mg", 0.3635, 0.2168, 0.9818], ["Mg", 0.0733, 0.5989, 0.9348], ["N", 0.25, 0.0683, 0.6836], ["O", 0.8124, 0.1723, 0.4512], ["O", 0.3713, 0.3381, 0.3227], ["Mg", 0.2051, 0.0429, 0.0327], ["N", 0.0971, 0.2832, 0.7352], ["Mg", 0.205, 0.8847, 0.6077], ["Mg", 0.252, 0.9729, 0.8294], ["Mg", 0.9723, 0.8862, 0.003], ["Mg", 0.6858, 0.4517, 0.4424], ["Mg", 0.8888, 0.8832, 0.7221], ["Mg", 0.3368, 0.0667, 0.531], ["O", 0.6273, 0.3191, 0.5207], ["O", 0.1399, 0.6237, 0.7917], ["N", 0.256, 0.099, 0.374], ["Mg", 0.4266, 0.8568, 0.6849], ["Mg", 0.3306, 0.3809, 0.1569], ["Mg", 0.0781, 0.6428, 0.6352], ["Mg", 0.5371, 0.0437, 0.921], ["Mg", 0.8786, 0.0743, 0.5798], ["O", 0.5294, 0.171, 0.3326], ["Mg", 0.5397, 0.613, 0.8177], ["Mg", 0.7437, 0.464, 0.1972], ["N", 0.6159, 0.9983, 0.4832], ["O", 0.9446, 0.6529, 0.5191], ["O", 0.2306, 0.3172, 0.518], ["Mg", 0.1251, 0.3464, 0.0429], ["N", 0.6911, 0.1339, 0.9595], ["N", 0.1835, 0.6363, 0.0573], ["N", 0.5913, 0.9233, 0.0365], ["O", 0.7205, 0.2422, 0.2576], ["O", 0.852, 0.9139, 0.5591], ["O", 0.1079, 0.9491, 0.9153], ["Mg", 0.6837, 0.5043, 0.9482], ["N", 0.4562, 0.184, 0.6028], ["O", 0.9092, 0.0451, 0.0514], ["Mg", 0.604, 0.8978, 0.2058], ["O", 0.1121, 0.1772, 0.0292], ["Mg", 0.2973, 0.6569, 0.7618], ["Mg", 0.901, 0.9369, 0.2189], ["O", 0.4233, 0.2432, 0.1297], ["Mg", 0.426, 0.5044, 0.3522], ["Mg", 0.6164, 0.6476, 0.33], ["O", 0.3793, 0.5448, 0.1795], ["O", 0.2425, 0.753, 0.2866], ["Mg", 0.5673, 0.3131, 0.1985], ["O", 0.8176, 0.5839, 0.0953], ["O", 0.829, 0.495, 0.8599], ["O", 0.7975, 0.7363, 0.722], ["O", 0.1668, 0.4067, 0.1994], ["Mg", 0.8752, 0.2839, 0.3276], ["Mg", 0.7702, 0.8823, 0.416], ["N", 0.9166, 0.3252, 0.1518], ["Mg", 0.9804, 0.8275, 0.5099], ["O", 0.4629, 0.2441, 0.8583], ["N", 0.8832, 0.3866, 0.6415], ["N", 0.7822, 0.9276, 0.8604], ["O", 0.2774, 0.826, 0.7585], ["Mg", 0.2049, 0.3578, 0.3586], ["O", 0.8322, 0.4767, 0.3596], ["N", 0.3155, 0.4225, 0.7144], ["O", 0.2634, 0.6488, 0.5937], ["Mg", 0.0741, 0.7875, 0.3044], ["Mg", 0.303, 0.6978, 0.4391], ["Ta", 0.6804, 0.1146, 0.3597], ["O", 0.5979, 0.4739, 0.3032], ["Mg", 0.4115, 0.9323, 0.0725], ["O", 0.733, 0.7199, 0.4174], ["O", 0.6792, 0.553, 0.5761], ["Mg", 0.0032, 0.1066, 0.9125], ["O", 0.4552, 0.9059, 0.2778], ["Ta", 0.9617, 0.3526, 0.7911], ["Mg", 0.2928, 0.928, 0.3118], ["Mg", 0.7392, 0.4792, 0.7151], ["Mg", 0.7828, 0.6825, 0.5704], ["Mg", 0.4979, 0.8644, 0.436], ["Mg", 0.7941, 0.1065, 0.8169], ["O", 0.733, 0.1425, 0.6685], ["N", 0.7348, 0.9909, 0.275], ["O", 0.9175, 0.8231, 0.3444], ["Ta", 0.3378, 0.6171, 0.0368], ["Mg", 0.2643, 0.2543, 0.6671], ["O", 0.5243, 0.7242, 0.6979], ["Mg", 0.2025, 0.8051, 0.1216]]}, "run_times": ["r²SCAN and HSE06 on the channel's crystal in our DFT code (8 atoms): 279 s on 16 vCPUs (AMD EPYC).", "melt, quench and vibrations of the glass with PET-MAD, 6 runs (140 atoms): 1,659 to 4,506 s each on 4 vCPUs (AMD EPYC, Intel Xeon).", "r²SCAN relaxation of the glass in our DFT code, 6 runs (140 atoms): 149 to 463 s each on 16 vCPUs (AMD EPYC, Intel Xeon).", "levels of the glass in our DFT code, once with HSE06 and twice with dielectric-dependent PBE0, 6 runs (140 atoms): 396 to 1,969 s each on 16 vCPUs (AMD EPYC, Intel Xeon).", "melt and quench of the insulator on the channel with PET-MAD, 10 runs (280 atoms): 936 to 1,945 s each on 16 vCPUs (AMD EPYC, Intel Xeon).", "r²SCAN relaxation of the stack in our DFT code, 10 runs (280 atoms): 390 to 1,287 s each on 16 vCPUs (AMD EPYC, Intel Xeon)."]}